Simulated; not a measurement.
{"fragment": "SiI3N(CH3)2", "formula": "SiC2H6NI3", "face": "HfSi(210)", "about": "Part of a network of reactions for the thermal atomic layer deposition of HfSi on itself. The slab was cut from the crystal at rev-vdW-DF2's lattice (a = 6.878, b = 3.778, c = 5.234 Å), and is 6.0 Å thick, with its lowest 42% of atoms held and Si outermost. In rev-vdW-DF2 it had the lowest surface energy of 39 endings of 9 low-index faces that aren't polar, each in its smallest cell, at chemical potentials midway between those of the film's equilibria with its two neighbouring solids. In rev-vdW-DF2's tests of this slab with Cl, CO and an adatom, a finer k-mesh than the energies' moved an energy of adsorption by up to 0.004 eV (0.2%), a wider cell (where the site was the same) by 0.009 eV (0.5%), and more held layers by 0.07 eV (4.1%), where the percentages are of those energies' mean size.", "method": "Plane-wave PAW DFT. rev-vdW-DF2 made the structures and vibrations, from starts that learned potentials proposed, and r²SCAN+rVV10, optB88-vdW and RPBE are single points on those structures. optB88-vdW is close kin to rev-vdW-DF2, so their agreement shows little, and RPBE has no dispersion, so it binds large fragments too weakly. A star marks what is adsorbed. Each fragment is alone in its cell on a clean face, where a film that grows is crowded and rough. Energies are electronic, with no zero-point energy unless they say so. The slab is Hf24Si24, with its lowest 20 atoms held, in a cell of 1.07 nm² by 25 Å, with a dipole correction. Its k-mesh is 2×2 shifted for structures and 3×3 for energies, which are extrapolated from a Gaussian smearing of 0.2 eV. Each energy had a search for lower electronic states. rev-vdW-DF2's also tested for a magnet, and the other methods have spin only where it found one. Free molecules and solids were relaxed in rev-vdW-DF2 too, in cells and meshes of their own, and each method has one cutoff for them and the slab. Atoms count as bonded within 1.22 times the sum of their covalent radii plus 0.1 Å, and hollows of different stacking aren't told apart. Wavenumbers are with the slab held still, so by the reduced mass the stretch of a bond to one of its atoms is too low, by up to about half where that atom is much the lighter.", "search": "The learned potential PET-MAD relaxed 112 starts, which were made by bringing the free molecule down onto the face, and as that could put its centre on the slab, 72 more that were docked. It then tried 96 changes to the lowest. Another learned potential relaxed 144 more starts. DFT relaxed 5 of the proposed structures.", "known_errors": ["Against 9 binding energies of H, O and small molecules on Ru, Rh and Ir, derived from measurements, the mean absolute error was 0.33 eV (29% of the mean size) in rev-vdW-DF2, 0.49 (43%) in r²SCAN+rVV10, 0.33 (29%) in optB88-vdW and 0.29 (25%) in RPBE. In rev-vdW-DF2, all of them were too strong. RPBE's error is mostly that of NH₃ and two alkanes, which it binds too weakly or not at all. In rev-vdW-DF2, 7 differences between them of over 0.2 eV (0.61 on average) were 25% off, and 100% had the right sign. So rev-vdW-DF2 missed our pass mark (0.2 eV and 25%, with differences under 50% off and 85% right in sign). Trends between faces are barely tested. No measured case had a halogen, a precursor or a large ligand, or was on Mo or a compound.", "A random 75 early fragments were searched again, about three times as hard and from another seed. In rev-vdW-DF2 that found a state over 0.1 eV lower (3% of a mean formation energy) in 6 of them, by at most 0.8 eV. The larger ones among them had had about 50 to 65 starts on PET-MAD, where later ones have 112."], "first_starts_that_became_something_else_on_PET-MAD": {"SiI2N(CH3)2* + I*": 25, "SiN(CH3)2* + 3 I*": 5, "SiIN(CH3)2* + 2 I*": 4}, "adsorption_energy_eV": {"reaction": "SiI3N(CH3)2(g) → SiI3N(CH3)2*", "rev-vdW-DF2": -2.52, "r²SCAN+rVV10": -2.47, "optB88-vdW": -2.58, "RPBE": -0.78, "range": "1.80 eV, 86% of their mean size (0.11 eV without RPBE)", "signs": "agree"}, "formation_energy_eV": {"reaction": "2 CH4(g) + NH3(g) + SiH4(g) + 3 HI(g) → SiI3N(CH3)2* + 6 H2(g)", "rev-vdW-DF2": -3.18, "r²SCAN+rVV10": -3.0, "optB88-vdW": -3.34, "RPBE": -0.57, "range": "2.77 eV, 110% of their mean size (0.34 eV without RPBE)", "signs": "agree"}, "desorption": {"about": "Whole, by detailed balance with an ideal gas, assuming that every collision sticks with no barrier, on 15 sites a nm². It may react sooner. The adsorbate's atoms vibrate harmonically on a rigid slab, with imaginary modes and those under 50 cm⁻¹ raised to that, which understates the entropy of what is loosely bound.", "°C": [200, 300, 400], "rev-vdW-DF2_zero_point_change_on_adsorbing_eV": -0.02, "free_energy_of_adsorption_at_10_Pa_eV": {"rev-vdW-DF2": [-1.14, -0.86, -0.59], "r²SCAN+rVV10": [-1.09, -0.81, -0.54], "optB88-vdW": [-1.2, -0.92, -0.65], "RPBE": [0.6, 0.87, 1.15]}, "log10_rate_constant_per_s": {"rev-vdW-DF2": [-8.5, -4.0, -0.9], "r²SCAN+rVV10": [-8.0, -3.6, -0.5], "optB88-vdW": [-9.2, -4.6, -1.4], "RPBE": [9.9, 11.2, 12.1], "range": [19.1, 15.8, 13.5], "range_without_RPBE": [1.2, 1.0, 0.9]}}, "in_rev-vdW-DF2": {"bonded": "Si to 1 Si; I to 1 Hf (×2); I to 2 Hf", "bonds_to_the_slab_Å": {"Si10–Si(s)": [2.5], "I11–Hf(s)": [3.04], "I12–Hf(s)": [2.92], "I13–Hf(s)": [3.04, 3.12]}, "own_bonds_Å": {"C1–N5": 1.46, "N5–C6": 1.45, "N5–Si10": 1.73, "Si10–I11": 2.72, "Si10–I12": 2.73, "Si10–I13": 3.07}, "bader_charge_e": -0.89, "bader_charges_e": {"C1": 0.34, "N5": -1.45, "C6": 0.35, "Si10": 1.23, "I11": -0.43, "I12": -0.46, "I13": -0.51}, "work_function_eV": {"clean": 4.4, "with_it": 3.98}, "d_band_centre_of_the_bonded_atoms_when_clean_eV": 1.39, "largest_move_of_a_slab_atom_Å": 0.25, "wavenumbers_cm-1": "27 39 42 46 54 63 74 77 80 86 101 118 128 158 170 206 220 289 339 371 647 958 1052 1070 1117 1145 1260 1395 1417 1423 1432 1443 1464 2878 2882 2930 2937 3006 3022", "poses_and_their_eV_above_it_on_the_structures_mesh": [["Si to 1 Si; I to 1 Hf (×2); I to 2 Hf", 0.0], ["Si to 1 Si; I to 1 Hf; I to 2 Hf (×2)", 0.17], ["Si to 1 Hf; I to 2 Hf (×2)", 0.26]], "structure_Å": "C1 0.00 0.00 4.24; H2 0.13 0.46 5.23; H3 0.00 0.81 3.49; H4 -0.99 -0.50 4.21; N5 1.07 -0.95 3.98; C6 1.13 -2.03 4.95; H7 1.29 -1.62 5.96; H8 0.19 -2.62 4.96; H9 1.95 -2.72 4.72; Si10 1.80 -0.99 2.41; I11 4.13 -2.39 2.56; I12 2.86 1.52 2.53; I13 0.14 -3.52 1.90; Si(s) 0.96 -0.64 0.09; Hf(s) 4.92 -3.14 -0.28; Hf(s) 2.61 1.54 -0.38; Hf(s) 1.61 -3.42 -0.85; Hf(s) -1.34 -2.08 -0.34"}, "doubts": ["Some of these results are doubtful; see the notes after them."], "notes_on_the_results": {"doubts": ["In DFT 2 of its 5 starts didn't stay whole, and the lowest of those became SiI2N(CH3)2* + I*, so this minimum may be a high and short-lived one, whose energy is no guide to how strongly the face binds it."]}, "run_times": ["a search for a fragment's poses with the learned potential PET-MAD (61 atoms): 1,168 s on 16 vCPUs (Intel Xeon).", "relaxations with a learned potential, and not DFT (61 atoms): 22 s on one shared H100.", "rev-vdW-DF2 relaxation of a slab, 6 runs (48 to 61 atoms): 69 to 549 s each on 16 vCPUs (AMD EPYC, Intel Xeon).", "rev-vdW-DF2 single point on a slab, with a search for lower electronic states, 3 runs (48 to 61 atoms): 46 to 338 s each on 16 vCPUs (AMD EPYC).", "r²SCAN+rVV10 single point on a slab, with a search for lower electronic states, 2 runs (48 to 61 atoms): 94 to 138 s each on 16 vCPUs (AMD EPYC).", "optB88-vdW single point on a slab, with a search for lower electronic states, 2 runs (48 to 61 atoms): 55 to 94 s each on 16 vCPUs (Intel Xeon).", "RPBE single point on a slab, with a search for lower electronic states, 2 runs (48 to 61 atoms): 33 to 72 s each on 16 vCPUs (AMD EPYC, Intel Xeon).", "rev-vdW-DF2 force constants of an adsorbate by finite differences in the DFT code, 3 runs (61 atoms): 461 to 1,120 s each on 16 vCPUs (AMD EPYC, Intel Xeon)."]}